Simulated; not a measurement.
{"formula": "Tl3CuNb2Se12", "space_group": "P2_1/c", "property": "the band gap in LAK, TASK, mTASK or HLE17, semilocal stand-ins for a hybrid", "method": {"name": "a meta-GGA made for gaps, starting from the crystal as relaxed in r²SCAN+rVV10", "program": "VASP 6.6.1", "settings": {"functional": "mTASK"}, "run_in": "mTASK", "in_general": "Each meta-GGA is self-consistent on the ground state's structure and magnetic order, without spin–orbit coupling. Against measured gaps, our mean signed errors for s–p semiconductors and for insulators over 4.5 eV were: TASK +0.1 and −0.5 eV, mTASK +0.4 and +0.5, LAK −0.2 and −2.4, HLE17 −0.3 and −1.7, and r²SCAN −0.6 and −2.5. All were low for oxides with empty d shells, and TASK averaged −0.7 in oxides and fluorides. VASP gives the levels, and our own scripts find the band edges. Any check in GPAW calls Libxc through a wrapper of our own for LAK and HLE17, and makes some of its PAW files afresh.", "caveats": ["With Tl, Pb or Bi, mTASK's gaps lay 1.0 eV over the measured ones on average in our six tests, partly for want of spin–orbit coupling."]}, "notes": ["With Tl, Pb or Bi, mTASK's gaps lay 1.0 eV over the measured ones on average in our six tests, partly for want of spin–orbit coupling."], "structure": {"cell": {"a": 9.583, "b": 13.257, "c": 16.919, "beta": 117.73}, "sites": [["Tl", "4e", 0.1108, 0.0908, 0.2341], ["Tl", "4e", 0.2436, 0.5778, 0.9962], ["Tl", "4e", 0.3287, 0.1175, 0.8513], ["Cu", "4e", 0.1073, 0.188, 0.4279], ["Nb", "4e", 0.216, 0.7251, 0.2212], ["Nb", "4e", 0.4083, 0.2235, 0.5839], ["Se", "4e", 0.0032, 0.6407, 0.6309], ["Se", "4e", 0.0007, 0.1116, 0.0167], ["Se", "4e", 0.0615, 0.7059, 0.7992], ["Se", "4e", 0.0824, 0.564, 0.1585], ["Se", "4e", 0.1276, 0.2285, 0.573], ["Se", "4e", 0.3325, 0.7209, 0.6189], ["Se", "4e", 0.3512, 0.6587, 0.3947], ["Se", "4e", 0.3626, 0.6019, 0.8239], ["Se", "4e", 0.3606, 0.158, 0.4379], ["Se", "4e", 0.394, 0.0834, 0.0632], ["Se", "4e", 0.3895, 0.0662, 0.6698], ["Se", "4e", 0.4964, 0.6784, 0.2456]], "relaxed_in": "r²SCAN+rVV10", "starting_structure": "a measured one from the Crystallography Open Database"}, "values": {"band_gap_in_mTASK_in_eV": 1.59, "excess_of_the_least_direct_gap_over_the_band_gap_in_mTASK_in_eV": 0.05}, "notes_on_the_results": {"notes": ["Band gap in mTASK, by VASP, on the structure that r²SCAN+rVV10 gave: 1.59 eV, indirect, from a point near k = (0, 0.22, 0) to the zone-boundary point k = (0.5, 0.5, 0). The least direct gap is 1.64 eV, at a point near k = (0, 0.22, 0). Here k is in the reciprocal axes of the conventional cell.", "Band gap in r²SCAN+rVV10 itself, by our DFT code in the ground state: 1.16 eV, indirect, from a point near k = (0, 0.33, 0) to a point near k = (0.5, 0.45, 0)."]}, "run_times": {"this_calculation": ["VASP, mTASK ground state and band-edge search (72 atoms, 6 k-points): 8.1 h on 60 vCPUs (Intel Xeon)."]}}